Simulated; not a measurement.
{"formula": "CdS", "space_group": "Pmmn", "property": "effective masses", "method": {"name": "r²SCAN+rVV10 without spin–orbit coupling or phonons, as the bare bands' conductivity masses, averaged over each edge's carriers at 300 K", "program": "The DFT code and BoltzTraP2 26.3.1", "known_error": "In our tests against HSE06 with spin–orbit coupling, r²SCAN's mean masses were 8% off for the electrons of 12 semiconductors and 13% off for the holes of nine, which were mostly too light."}, "notes": ["A carrier's mass is the harmonic mean over directions.", "The distance to the next band is the least at one k-point, among the states within 0.1 eV of the edge.", "The remaining notes are on the crystal's structure and ground state.", "The gap in r²SCAN+rVV10 is typically 20 to 30% too narrow, by our tests."], "caution": "The crystal's structure or ground state is in some doubt; see the notes after the results.", "values": {"electron_mass_mₑ": 0.19, "electron_masses_by_direction_mₑ": {"along b": 0.18, "along a": 0.19, "along c": 0.21}, "electron_density_of_states_mass_mₑ": 0.19, "effective_density_of_conduction_states_at_300_K_per_cm3": 2e+18, "conduction_bottom_at": "Γ", "distance_to_the_next_conduction_band_eV": 1.5, "hole_mass_mₑ": 0.76, "hole_masses_by_direction_mₑ": {"along a": 0.34, "along c": 1.4, "along b": 3.5}, "hole_density_of_states_mass_mₑ": 1.1, "effective_density_of_valence_states_at_300_K_per_cm3": 2.8e+19, "valence_top_at": "Γ", "distance_to_the_next_valence_band_eV": 0.0}, "measured": ["Measured on CdS (P63mc): electron mass 0.2 m_e (0 K).", "Measured on CdS (P63mc): electron mass 0.21 m_e (single crystal, in the basal plane).", "Measured on CdS (P63mc): electron mass 0.21 m_e (along c).", "Measured on CdS (wurtzite, P63mc): electron mass 0.205 m_e (single crystal, exciton magneto-absorption).", "Measured on CdS (phase not stated): electron mass 0.21 m_e (weighted average over directions).", "Measured on CdS (P63mc): hole mass 0.8 m_e (density-of-states).", "Measured on CdS (phase not stated): hole mass 0.7 m_e (in the basal plane, 4.2 K).", "Measured on CdS (wurtzite, P63mc): hole mass 0.81 m_e (along c, B valence band).", "Measured on CdS (wurtzite, zincblende): hole mass 0.8 m_e (300 K).", "Measured on CdS (phase not stated): hole mass 0.8 m_e (weighted average).", "Measured on CdS (P63mc): hole mass 0.7 m_e (in the basal plane)."], "structure": {"origin_choice": 2, "cell": {"a": 4.163, "b": 12.899, "c": 6.083}, "sites": [["Cd", "2a", 0.25, 0.25, 0.0881], ["Cd", "4e", 0.25, 0.6044, 0.4188], ["S", "2b", 0.25, 0.75, 0.1473], ["S", "4e", 0.25, 0.0945, 0.3406]], "relaxed_in": "r²SCAN+rVV10", "starting_structure": "a calculated one from the Alexandria database"}, "ground_state": {"method": "r²SCAN+rVV10", "program": "dft", "energy_above_hull_meV_per_atom": 101, "magnetic_order": "none"}, "notes_on_the_results": {"notes": ["The remaining notes are on the crystal's structure and ground state.", "The crystal lies 101 meV per atom above another structure of this formula, a measured one (COD 1011054) in space group P6_3mc."]}, "run_times": {"this_property": ["r²SCAN+rVV10 single point with band energies, 6 runs (12 atoms, 30 k-points): from 7 s (bands at 77 k-points) to 25 s (bands at 320 k-points) on 16 vCPUs (AMD EPYC), summing to 81 s.", "BoltzTraP2, band interpolation and Boltzmann transport (12 atoms, 6 bands, 317 irreducible k-points): 14 s on 4 vCPUs (AMD EPYC).", "Together these used 23 vCPU-minutes."]}}